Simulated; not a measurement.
{"formula": "LiBe2AsH2", "space_group": "P2_1/m", "property": "electric field gradients and quadrupole couplings", "method": {"name": "r²SCAN", "program": "dft", "known_error": "In our tests on 74 crystals, 83 quadrupole couplings of various elements lay typically 10% from the measured ones, and within 25% four times in five, though small ones can be far off."}, "notes": ["The gradients are for atoms at rest. Vzz is the tensor's principal value of largest size. A coupling is the size of eQVzz/h, for the isotope's tabulated quadrupole moment Q (Stone, IAEA, INDC(NDS)-0833, 2021). A site's number counts its element's sites in the structure's order.", "Our tests had no ²H.", "The remaining notes are on the crystal's structure and ground state.", "The gap in r²SCAN is typically 20 to 30% too narrow, by our tests."], "caution": "Some of these results are doubtful; see the notes after them.", "values": {"sites": {"Li": {"Vzz_1e21_V_per_m2": 0.065, "asymmetry": 0.92, "isotope": "7Li", "quadrupole_coupling_size_MHz": 0.063, "highest_NQR_line_MHz": 0.036}, "Be": {"Vzz_1e21_V_per_m2": -0.19, "asymmetry": 0.32, "isotope": "9Be", "quadrupole_coupling_size_MHz": 0.243, "highest_NQR_line_MHz": 0.124}, "As": {"Vzz_1e21_V_per_m2": 1.44, "asymmetry": 0.36, "Vzz_axis": "at 43° to its shortest bond (to Be)", "isotope": "75As", "quadrupole_coupling_size_MHz": 10.8, "highest_NQR_line_MHz": 5.53}, "H1": {"Vzz_1e21_V_per_m2": -0.72, "asymmetry": 0.42, "isotope": "2H", "quadrupole_coupling_size_MHz": 0.05, "highest_NQR_line_MHz": 0.043}, "H2": {"Vzz_1e21_V_per_m2": -0.67, "asymmetry": 0.65, "isotope": "2H", "quadrupole_coupling_size_MHz": 0.046, "highest_NQR_line_MHz": 0.042}}}, "structure": {"cell": {"a": 5.961, "b": 4.32, "c": 6.445, "beta": 115.27}, "sites": [["Li", "2e", 0.0067, 0.25, 0.314], ["Be", "4f", 0.353, 0.0003, 0.0912], ["As", "2e", 0.2792, 0.25, 0.7583], ["H", "2e", 0.3241, 0.25, 0.2378], ["H", "2e", 0.8303, 0.25, 0.9452]], "relaxed_in": "r²SCAN", "starting_structure": "a calculated one from the Alexandria database"}, "ground_state": {"method": "r²SCAN", "program": "dft", "energy_above_hull_meV_per_atom": 2, "magnetic_order": "none"}, "notes_on_the_results": {"notes": ["By Löwdin's projections, As's p orbital along the axis of Vzz holds 1.38 electrons, and the two across it 1.29 each on average. These counts move charge from anions to cations, so they compare only between sites with like neighbours, and to about 0.03 electron. In our tests an imbalance of under 0.2 electron followed the gradient poorly.", "Where the asymmetry is near 1, Vzz's sign and axis say little."]}, "run_times": {"this_property": ["r²SCAN single point with electric field gradients (12 atoms, 294 k-points): 18 s on 4 vCPUs (Intel Xeon).", "r²SCAN single point (12 atoms, 294 k-points): 18 s on 4 vCPUs (Intel Xeon).", "Together these used 2.4 vCPU-minutes."]}}